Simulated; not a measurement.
{"formula": "ZnInGaTe3S", "space_group": "P1", "property": "refractive index and optical absorption", "method": {"name": "r²SCAN+rVV10 by independent particles, moved to HSE06's gap, without excitons, local fields, phonons or spin–orbit coupling", "program": "dft", "known_error": "In our tests on 54 crystals with direct gaps over 1.2 eV, it missed the refractive index measured below the gap by 3% on average, while Abbe numbers were about a quarter too high, and absorption near the edge was often only half the measured."}, "notes": ["If p, d or f levels of Te form a band edge, spin–orbit coupling mixes them, which can shrink the spread between polarisations.", "The onsets share the error of HSE06's gap. In our tests on 150 semiconductors to which it gave 1 to 4 eV, HSE06 missed the measured gap by 0.3 eV on average, and was up to about 1 eV too narrow in ionic ones.", "The remaining notes are on the crystal's structure and ground state.", "The gap in r²SCAN+rVV10 is typically 20 to 30% too narrow, by our tests.", "With spin–orbit coupling a gap in r²SCAN+rVV10 is usually too narrow, so it needn't be nearer the real one than the gap without."], "caution": "Some of these results are doubtful; see the notes after them.", "values": {"refractive_index_at_long_wavelengths": 2.82, "electronic_permittivity": 7.94, "refractive_index_at_589_nm": 3.29, "refractive_index_at_589_nm_by_polarisation": {"at 56° from b": 3.15, "at 36° from a": 3.24, "at 49° from c": 3.47}, "birefringence_at_long_wavelengths": 0.089, "birefringence_at_589_nm": 0.322, "abbe_number": null, "onset_of_direct_absorption_at_1_per_μm_eV": 2.03, "onset_above_band_gap_eV": 0.13, "onset_of_direct_absorption_at_10_per_μm_eV": 2.67, "direct_absorption_at_589_nm_per_μm": 1.8, "efficiency_of_an_ideal_solar_cell_0.5_μm_thick_by_direct_absorption_percent": 20.7}, "structure": {"cell": {"a": 5.995, "b": 6.001, "c": 7.109, "alpha": 113.42, "beta": 114.85, "gamma": 91.76}, "sites": [["Zn", "1a", 0, 0, 0], ["In", "1a", 0.4643, 0.4659, 0.9935], ["Ga", "1a", 0.6971, 0.2379, 0.473], ["Te", "1a", 0.0894, 0.6189, 0.7099], ["Te", "1a", 0.581, 0.062, 0.7119], ["Te", "1a", 0.8795, 0.8778, 0.2706], ["S", "1a", 0.3517, 0.3422, 0.2478]], "relaxed_in": "r²SCAN+rVV10", "starting_structure": "a calculated one from the Open Quantum Materials Database"}, "ground_state": {"method": "r²SCAN+rVV10", "program": "dft", "energy_above_hull_meV_per_atom": 39, "magnetic_order": "none"}, "notes_on_the_results": {"notes": ["Every transition is moved up by 0.40 eV, which makes the least direct gap 1.93 eV, as in HSE06. The band gap in HSE06 is 1.91 eV, and without phonons nothing is absorbed between the two.", "The transition across r²SCAN+rVV10's least direct gap, at Γ, is allowed: its Kane energy 2|p|²/m is 2.17 eV, as a mean over polarisations. Another strong transition lies only 0.08 eV higher, and isn't counted.", "Some polarisation reaches 1 per μm at 1.97 eV, and at 2.29 eV all of them do, a spread of 0.32 eV. The first polarisation lies at 33° from c and the last at 46° from b, 83° apart.", "Up to 9 eV, the mean ε₂, smoothed, has a peak of 12 at 5.1 eV.", "Light of 589 nm lies above the direct gap, so the index there is the real part of a complex one, which we haven't tested and which can change fast with the wavelength. The mean index rises by 0.3793 from 656 to 486 nm, for an Abbe number of 6.0, which doesn't count, since the crystal absorbs at or near those wavelengths.", "Sunlight (AM1.5G) offers 16.8 mA/cm² above the band gap of 1.91 eV, of which a film 500 nm thick on a mirror, with no reflection at its front, absorbs 14.1. With only the radiative loss of a perfect absorber with that gap, a film's efficiency would be 20.7%.", "Spin–orbit coupling, which is left out, narrows the least direct gap by 0.21 eV, and may move the onsets by as much. The absorption at 589 nm could then be much stronger."]}, "run_times": {"this_property": ["HSE06 single point with band energies (7 atoms, 100 k-points, bands at 6 k-points): 58 s on 16 vCPUs (AMD EPYC).", "r²SCAN+rVV10 single point with independent-particle optics, 2 runs (7 atoms, 100 k-points): 56 s (1 k-point for the optics, 14 empty bands) and 12 min (37 empty bands) on 4 vCPUs (AMD EPYC).", "Together these used 66 vCPU-minutes."]}}